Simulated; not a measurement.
{"formula": "InAlSe2", "space_group": "P-1", "property": "relaxed structure and formation energy", "method": {"name": "r²SCAN+rVV10", "program": "dft"}, "notes": ["A learned potential took the relaxation's first steps, and DFT finished it. No distortion of lower symmetry was looked for, except any that an order of spins or orbitals brings, so the crystal may be unstable against one.", "The hull is built from a list of measured and predicted phases of these elements, in the same method. Most of those were relaxed by a learned potential and then loosely by DFT, which in a few left the potential's cell as it was.", "A label such as Se1 counts that element's sites, in the structure's order.", "The formation energy is relative to fcc In, fcc Al and trigonal Se."], "caution": "Some of these results are doubtful; see the notes after them.", "values": {"formation_energy_eV_per_atom": -0.772, "energy_above_hull_meV_per_atom": 62, "cohesive_energy_eV_per_atom": 3.72, "band_gap_eV": 0.83, "gap_is_direct": false, "least_direct_gap_eV": 1.33, "density_g_per_cm3": 4.65, "volume_Å3_per_atom": 26.74, "magnetic_order": "none", "dimensions_of_bonding": 3, "is_polar": false, "nearest_neighbours_Å": {"Al–Se": 2.39, "In–Se": 3.03}, "neighbours": {"In": "5 Se at 3.03 to 3.54 Å and 2 In at 3.42 and 3.47 Å [1 more Se at 3.66 Å]", "Al": "4 Se (2 at 2.39, 1 at 2.40 and 1 at 2.43 Å) [AlSe₄ tetrahedron, angles 99 to 118°]", "Se1": "2 Al at 2.39 Å (79° apart) and 3 In (1 at 3.15, 1 at 3.33 and 1 at 3.54 Å)", "Se2": "2 Al at 2.40 and 2.43 Å (81° apart) and 2 In at 3.03 and 3.09 Å"}, "shortest_distances_of_other_pairs_Å": {"Al–Al": 3.03, "In–Al": 3.78}, "lowest_mixture_of_other_formulas": [{"formula": "Al2Se3", "space_group": "Pnma", "share_of_atoms": 0.625, "formation_energy_eV_per_atom": -0.996, "structure_is_by_analogy": true}, {"formula": "InSe", "space_group": "R3m", "share_of_atoms": 0.25, "formation_energy_eV_per_atom": -0.654, "structure_is_from": "the Materials Project"}, {"formula": "In", "share_of_atoms": 0.125}], "energy_above_that_mixture_meV_per_atom": 14}, "structure": {"cell": {"a": 6.158, "b": 6.361, "c": 6.974, "alpha": 104.51, "beta": 102.56, "gamma": 118.33}, "sites": [["In", "2i", 0.2138, 0.1931, 0.4006], ["Al", "2i", 0.2534, 0.5153, 0.0002], ["Se", "2i", 0.1461, 0.6483, 0.2987], ["Se", "2i", 0.3254, 0.1712, 0.9962]], "relaxed_in": "r²SCAN+rVV10", "before_relaxation": {"source": "a calculated one from the Alexandria database", "space_group": "P-1", "cell": {"a": 6.192, "b": 6.526, "c": 7.239, "alpha": 104.45, "beta": 102.48, "gamma": 117.72}, "sites": [["In", "2i", 0.2086, 0.1837, 0.3898], ["Al", "2i", 0.2525, 0.5133, 0.0005], ["Se", "2i", 0.143, 0.6429, 0.2903], ["Se", "2i", 0.3294, 0.1785, 0.9973]]}}, "notes_on_the_results": {"notes": ["Through its 5 Se, In shares edges with 3 In and 2 Al, and corners with 2 In (In–Se–In 157°) and 6 Al. Through its 4 Se, Al shares edges with 2 In and 2 Al, and corners with 6 In.", "The crystal lies 62 meV per atom above another structure of this formula, one from OQMD in space group I4/mcm. That structure has a formation energy of −0.835 eV per atom and 25.1 Å³ per atom, and is listed with 8 atoms in its primitive cell. On its own mesh of k-points, that structure's gap is zero in r²SCAN+rVV10.", "The Al₂Se₃ in the mixture lies 5 meV per atom below a measured form, which is in space group Cc (COD 2310488).", "No moments survive from a start with parallel spins.", "The band gap is indirect, from the zone-boundary point k = (0.5, −0.5, 0) to the zone-boundary point k = (0.5, −0.5, 0.5). The least direct gap lies at a point near k = (0.49, −0.51, 0.41). Here k is in the reciprocal axes of the conventional cell.", "At its size, the gap in r²SCAN+rVV10 is typically 20 to 40% too narrow, by our tests, and can be under half the real one."], "on_the_method": {"known_error": "On compounds with a large volume per atom in our tests, it missed measured formation enthalpies by 0.06 eV per atom and volumes by 1.7% on average. Its competing phases and elements may have used any of our builds. Put on one zero, their energies agreed within 0.13 meV per atom in nine of ten, but about one magnetic run in fifty ended in another state."}}, "run_times": {"relaxation_and_ground_state": ["The learned potential PET-MAD, first guess at the structure, which DFT may not use (8 atoms): 13 s on 4 vCPUs (AMD EPYC).", "r²SCAN+rVV10 single point (8 atoms, 48 k-points, spin-polarised): 14 s on 4 vCPUs (AMD EPYC).", "r²SCAN+rVV10 relaxation, 3 runs (8 atoms): from 11 s (48 k-points, 9 steps) to 21 s (120 k-points, 9 steps) on 16 vCPUs (AMD EPYC), summing to 50 s.", "r²SCAN+rVV10 single point with band energies, 4 runs (8 atoms, 5×5×5 k-mesh): from 6 s (bands at 73 k-points) to 15 s (bands at 373 k-points) on 16 vCPUs (AMD EPYC), summing to 36 s.", "Together these used 25 vCPU-minutes."]}}